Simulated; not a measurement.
{"formula": "Al2TiBr8", "space_group": "C2/c", "property": "phonon spectrum", "method": {"name": "harmonic phonons by finite displacements in r²SCAN+U+rVV10", "program": "The DFT code for the forces and phonopy 4.13 for the interpolation, with our own scripts for the force constants and sums", "known_error": "In our tests of r²SCAN on magnetic insulators, mostly with a U, the highest optical frequency at Γ, without any longitudinal shift, was typically 1% from the measured one and at worst 35% (17 crystals), and the entropy, which lacks the spins' part, up to 22% too low (4)."}, "notes": ["The force constants are from frozen waves at 6 distinct wavevectors, on a superlattice that is at least 15 Å across.", "The LO–TO splitting is from Born charges and ε∞ found by perturbation theory with PBEsol+U, on the crystal as relaxed in PBEsol+U, with a U of 4 eV on Ti, so the longitudinal modes and the highest frequency are less sure than the rest.", "The optical frequencies at Γ are without the shift of the longitudinal modes.", "The sums over the modes are given whether or not the crystal survives to each temperature, and leave out anharmonicity, thermal expansion and the spins' part.", "An instability between the calculated wavevectors could be missed, as could a weak one to a uniform strain.", "The Debye temperature is that of a Debye spectrum with the same mean frequency, and can lie far from the usual one, which rests on the sound waves.", "The dispersion's lines are in the reciprocal axes of the conventional cell, and run from Γ up to the wave that doubles the primitive cell. A point with * is interpolated, which is least sure for the lowest branches, and can make a real mode imaginary. At ζ = 0 the longitudinal modes have their shift for that direction.", "Wavevectors q are in the reciprocal axes of the conventional cell.", "The remaining notes are on the crystal's structure and ground state.", "In our tests on five chlorides and bromides, the gap in r²SCAN with a U was up to 1.5 eV too narrow.", "r²SCAN+U+rVV10 can choose the wrong magnetic order, or give one to a crystal that really has none."], "structure": {"cell": {"a": 18.126, "b": 7.93, "c": 12.481, "beta": 131.56}, "sites": [["Al", "8f", 0.0896, 0.2552, 0.0332], ["Ti", "4e", 0, 1.0095, 0.25], ["Br", "8f", 0.0709, 0.2396, 0.6887], ["Br", "8f", 0.0896, 0.2594, 0.2209], ["Br", "8f", 0.1597, 0.0066, 0.0347], ["Br", "8f", 0.1692, 0.4878, 0.0515]], "relaxed_in": "r²SCAN+U+rVV10 (U = 1.4 eV on Ti)", "starting_structure": "a calculated one from the Materials Project"}, "values": {"has_imaginary_modes": false, "highest_frequency_cm-1": 458, "optical_frequencies_at_gamma_cm-1": [34, 39, 40, 40, 44, 44, 46, 53, 53, 55, 56, 58, 59, 60, 64, 65, 69, 69, 75, 78, 79, 80, 81, 86, 98, 98, 98, 99, 100, 105, 108, 109, 111, 114, 115, 121, 127, 129, 134, 137, 150, 189, 193, 204, 204, 206, 207, 213, 215, 216, 219, 360, 363, 367, 368, 380, 381, 381, 395, 431, 437, 438, 439], "highest_longitudinal_frequency_at_gamma_cm-1": 458, "frequencies_at_zone_boundary_cm-1": {"q = (1, 0, 0)": [18, 28, 35, 35, 37, 40, 41, 41, 47, 47, 48, 52, 52, 54, 56, 57, 62, 62, 64, 65, 68, 69, 77, 77, 82, 84, 89, 94, 99, 100, 100, 101, 102, 107, 108, 114, 115, 115, 121, 127, 128, 133, 138, 150, 190, 194, 203, 204, 207, 208, 213, 215, 216, 224, 360, 363, 364, 374, 376, 379, 383, 412, 434, 438, 438, 441], "q = (1, 0, 1/2)": [23, 23, 26, 26, 42, 42, 43, 43, 48, 48, 50, 50, 53, 53, 55, 55, 60, 60, 66, 66, 72, 72, 75, 75, 84, 84, 89, 89, 98, 98, 103, 103, 105, 105, 110, 110, 117, 117, 120, 120, 132, 132, 145, 145, 194, 194, 204, 204, 207, 207, 214, 214, 219, 219, 363, 363, 368, 368, 378, 378, 397, 397, 434, 434, 442, 442], "q = (1/2, 1/2, 0)": [23, 29, 31, 35, 35, 39, 44, 44, 46, 47, 48, 51, 52, 52, 57, 59, 61, 64, 66, 67, 73, 73, 75, 79, 80, 83, 85, 96, 97, 98, 98, 102, 105, 107, 109, 114, 115, 116, 118, 125, 128, 137, 138, 149, 187, 191, 203, 205, 206, 207, 213, 215, 218, 221, 357, 363, 369, 374, 374, 376, 387, 391, 433, 440, 441, 454], "q = (0, 0, 1/2)": [24, 24, 26, 26, 37, 37, 42, 42, 48, 48, 51, 51, 53, 53, 58, 58, 64, 64, 67, 67, 70, 70, 75, 75, 84, 84, 91, 91, 98, 98, 102, 102, 103, 103, 111, 111, 117, 117, 120, 120, 132, 132, 145, 145, 192, 192, 204, 204, 207, 207, 214, 214, 222, 222, 363, 363, 367, 367, 380, 380, 399, 399, 435, 435, 439, 439], "q = (1/2, 1/2, 1/2)": [28, 29, 31, 33, 35, 39, 42, 44, 45, 46, 48, 51, 51, 54, 57, 58, 62, 64, 65, 68, 72, 73, 78, 78, 82, 82, 92, 94, 97, 99, 100, 101, 103, 104, 110, 111, 115, 117, 121, 122, 133, 133, 144, 145, 190, 190, 204, 204, 206, 207, 215, 216, 217, 217, 359, 362, 366, 370, 381, 383, 385, 386, 432, 439, 443, 453]}, "dispersion_cm-1": {"(ζ, 0, 0)": {"ζ = 0": [0, 0, 0, 34, 39, 40, 40, 44, 44, 46, 53, 53, 55, 57, 58, 59, 60, 64, 65, 69, 69, 75, 78, 79, 80, 81, 86, 98, 98, 98, 99, 100, 105, 108, 109, 111, 114, 115, 121, 127, 129, 134, 137, 150, 190, 193, 204, 204, 206, 208, 213, 216, 217, 219, 360, 363, 367, 379, 379, 381, 383, 395, 431, 438, 439, 445], "ζ = 1/2*": [12, 18, 25, 36, 36, 37, 42, 43, 45, 46, 51, 53, 53, 55, 58, 59, 61, 63, 64, 67, 69, 71, 77, 78, 82, 82, 88, 95, 99, 99, 99, 101, 104, 108, 109, 112, 115, 115, 121, 127, 128, 133, 138, 150, 190, 194, 203, 204, 207, 208, 213, 215, 216, 221, 362, 362, 365, 377, 377, 379, 383, 404, 434, 436, 439, 444], "ζ = 1": [18, 28, 35, 35, 37, 40, 41, 41, 47, 47, 48, 52, 52, 54, 56, 57, 62, 62, 64, 65, 68, 69, 77, 77, 82, 84, 89, 94, 99, 100, 100, 101, 102, 107, 108, 114, 115, 115, 121, 127, 128, 133, 138, 150, 190, 194, 203, 204, 207, 208, 213, 215, 216, 224, 360, 363, 364, 374, 376, 379, 383, 412, 434, 438, 438, 441]}, "(0, ζ, 0)": {"ζ = 0": [0, 0, 0, 34, 39, 40, 40, 44, 44, 46, 53, 53, 55, 57, 58, 59, 60, 64, 65, 69, 69, 75, 78, 79, 80, 81, 86, 98, 98, 99, 99, 100, 105, 108, 109, 111, 114, 115, 121, 127, 129, 134, 137, 150, 189, 193, 204, 204, 206, 207, 213, 215, 219, 223, 360, 363, 368, 373, 379, 381, 381, 395, 431, 437, 439, 458], "ζ = 1/2*": [24, 29, 31, 34, 38, 39, 42, 44, 45, 47, 49, 49, 52, 54, 58, 59, 61, 65, 65, 68, 72, 73, 76, 78, 80, 83, 85, 96, 97, 98, 99, 102, 105, 107, 109, 114, 116, 116, 119, 125, 128, 138, 138, 149, 187, 191, 203, 205, 206, 207, 213, 215, 218, 221, 357, 362, 370, 373, 374, 376, 386, 392, 433, 436, 444, 454], "ζ = 1": [18, 28, 35, 35, 37, 40, 41, 41, 47, 47, 48, 52, 52, 54, 56, 57, 62, 62, 64, 65, 68, 69, 77, 77, 82, 84, 89, 94, 99, 100, 100, 101, 102, 107, 108, 114, 115, 115, 121, 127, 128, 133, 138, 150, 190, 194, 203, 204, 207, 208, 213, 215, 216, 224, 360, 363, 364, 374, 376, 379, 383, 412, 434, 438, 438, 441]}, "(0, 0, ζ)": {"ζ = 0": [0, 0, 0, 34, 39, 40, 40, 44, 44, 46, 53, 53, 55, 57, 58, 59, 60, 64, 65, 69, 69, 75, 78, 79, 80, 81, 86, 98, 98, 99, 99, 100, 105, 108, 109, 111, 114, 115, 121, 127, 129, 135, 137, 150, 191, 193, 204, 204, 206, 207, 213, 216, 219, 225, 360, 363, 367, 370, 379, 381, 395, 404, 431, 438, 439, 441], "ζ = 1/4*": [13, 14, 23, 33, 33, 38, 39, 43, 48, 49, 51, 52, 54, 54, 58, 59, 61, 64, 67, 68, 69, 72, 73, 78, 82, 84, 86, 96, 97, 98, 100, 102, 104, 108, 110, 110, 116, 116, 120, 123, 131, 134, 140, 149, 191, 193, 204, 204, 206, 207, 213, 215, 220, 224, 361, 364, 366, 368, 380, 381, 396, 403, 432, 438, 438, 440], "ζ = 1/2": [24, 24, 26, 26, 37, 37, 42, 42, 48, 48, 51, 51, 53, 53, 58, 58, 64, 64, 67, 67, 70, 70, 75, 75, 84, 84, 91, 91, 98, 98, 102, 102, 103, 103, 111, 111, 117, 117, 120, 120, 132, 132, 145, 145, 192, 192, 204, 204, 207, 207, 214, 214, 222, 222, 363, 363, 367, 367, 380, 380, 399, 399, 435, 435, 439, 439]}}, "density_of_states": {"bin_width_cm-1": 25, "percent_of_modes": [2, 14, 18, 12, 14, 6, 0, 3, 12, 0, 0, 0, 0, 0, 6, 6, 0, 5, 1]}, "mean_frequency_cm-1": 156, "mean_frequency_by_element_cm-1": {"Al": 338, "Ti": 180, "Br": 107}, "debye_temperature_of_the_mean_frequency_K": 299, "widest_gap_cm-1": 130, "branch_groups": [{"branches": 44, "range_cm-1": [0, 150], "kinetic_energy_percent": {"Br": 92}}, {"branches": 2, "range_cm-1": [187, 196], "kinetic_energy_percent": {"Ti": 62, "Br": 37}}, {"branches": 8, "range_cm-1": [203, 227], "kinetic_energy_percent": {"Br": 58, "Ti": 41}}, {"branches": 8, "range_cm-1": [357, 412], "kinetic_energy_percent": {"Al": 81, "Br": 18}}, {"branches": 4, "range_cm-1": [431, 458], "kinetic_energy_percent": {"Al": 82, "Br": 17}}], "zero_point_energy_meV_per_atom": 28.9, "vibrational_free_energy_meV_per_atom": {"50 K": 27, "100 K": 20, "200 K": -6, "298 K": -44, "600 K": -201, "1000 K": -469}, "vibrational_entropy_J_per_K_mol_atoms": {"50 K": 8.4, "100 K": 18.4, "200 K": 32.0, "298 K": 41.0, "600 K": 57.7, "1000 K": 70.3}, "isochoric_heat_capacity_J_per_K_mol_atoms": {"50 K": 11.4, "100 K": 17.2, "200 K": 21.7, "298 K": 23.2, "600 K": 24.5, "1000 K": 24.8}, "isochoric_specific_heat_at_298_K_J_per_g_K": 0.345, "mean_on_site_force_constant_N_per_m": {"Al": 208, "Ti": 104, "Br": 85}, "rms_displacement_along_one_axis_at_298_K_Å": {"Al": 0.151, "Ti": 0.149, "Br": 0.172}, "rms_displacement_along_one_axis_at_0_K_Å": {"Al": 0.056, "Ti": 0.053, "Br": 0.055}, "rms_displacement_by_axis_at_298_K_Å": {"Al": {"a": 0.148, "b": 0.161, "c": 0.131}, "Ti": {"a": 0.156, "b": 0.152, "c": 0.125}, "Br": {"a": 0.172, "b": 0.18, "c": 0.155}}}, "ground_state": {"method": "r²SCAN+U+rVV10", "program": "dft", "energy_above_hull_meV_per_atom": 0, "magnetic_order": "antiferromagnetic"}, "notes_on_the_results": {"notes": ["The zone's boundary is listed only where a wave doubles the cell. The softest mode there has 87% of its kinetic energy on Br, and moves the atoms mostly along b.", "The forces are those of its calculated antiferromagnetic order at 0 K."]}, "run_times": {"this_property": ["r²SCAN+U+rVV10 single point, 153 runs (spin-polarised): from 28 s (22 atoms, 48 k-points) to 4.7 min (44 atoms, 24 k-points) on 16 vCPUs, summing to 6.0 h.", "PBEsol+U single point, 4 runs (22 atoms, spin-polarised): from 36 s (12 k-points, light settings) to 52 s (18 k-points) on 4 vCPUs (Intel Xeon), summing to 2.8 min.", "PBEsol+U search for the lowest filling of the orbitals, 2 runs (22 atoms, spin-polarised, light settings): 22 s (4 k-points) and 1.8 min (9 k-points) on 4 vCPUs (Intel Xeon).", "PBEsol+U relaxation, 2 runs (22 atoms, spin-polarised): 24 s (18 k-points, 9 steps) and 53 s (60 k-points, 2 steps) on 16 vCPUs.", "PBEsol+U single point with band energies, 2 runs (22 atoms, 60 k-points, spin-polarised): 20 s (bands at 27 k-points) and 74 s (bands at 59 k-points) on 16 vCPUs.", "PBEsol+U DFPT permittivity and Born charges with their ground state (22 atoms, 18 k-points, 144-point k-mesh for the field's response in a reduced basis, spin-polarised): 7.2 min on 32 vCPUs (Intel Xeon).", "phonopy, phonon spectrum and thermal properties from given force constants (22 atoms): 15 s on 4 vCPUs (Intel Xeon).", "phonopy, phonon density of states from given force constants (22 atoms): 5 s on 4 vCPUs (Intel Xeon).", "phonopy, phonon dispersion from given force constants (22 atoms): 2 s on 4 vCPUs (Intel Xeon).", "Together these used 100 vCPU-hours."]}}